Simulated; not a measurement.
{"formula": "CrSnO4", "space_group": "C2/m", "property": "magnetocrystalline anisotropy and orbital moments", "method": {"name": "r²SCAN with spin–orbit coupling, in the projected form, by second variation", "program": "dft", "known_error": "Our tests hardly cover such a crystal, and so don't give its error. r²SCAN has no unique form for spins that can tilt. On 60 random magnets with small cells, in the DFT code but with older PAW data and coarser k-meshes, the spin–orbit part in its multicollinear form, which we trust less, differed from the projected form's by a median of 21%, and had the other sign for 6. In the projected form, second variation came within 10% of self-consistent runs for 56 of the 58 of those that had both."}, "notes": ["An element's sites are numbered as they come in the structure.", "The remaining notes are on the crystal's structure and ground state.", "r²SCAN+U can choose the wrong magnetic order, or give one to a crystal that really has none.", "With a U, an order of the d orbitals can distort a crystal far more than it really does."], "caution": "Some of these results are doubtful; see the notes after them.", "values": {"anisotropy_constant_MJ_per_m3": 0.043, "anisotropy_energy_meV_per_magnetic_atom": 0.018, "easy_axis": "b", "hard_axis": "[−0.55 0 1]", "direction_is_clear_of_the_known_error": false, "spin_magnetisation_T": 0.36, "orbital_moments_μB": {"spins along b": {"Cr": -0.037}, "spins along [0.40 0 1]": {"Cr": -0.035}}}, "structure": {"cell": {"a": 6.552, "b": 6.492, "c": 3.063, "beta": 91.56}, "sites": [["Cr", "2a", 0, 0, 0], ["Sn", "2d", 0, 0.5, 0.5], ["O", "4g", 0, 0.2942, 0], ["O", "4i", 0.1825, 0, 0.4882]], "relaxed_in": "r²SCAN+U (U = 1 eV on Cr)", "starting_structure": "a calculated one, made by putting other elements into a structure from the Materials Project or the Crystallography Open Database and relaxing it with the learned potential PET-OMat"}, "ground_state": {"method": "r²SCAN+U", "program": "dft", "energy_above_hull_meV_per_atom": 80, "magnetic_order": "ferromagnetic"}, "notes_on_the_results": {"notes": ["These values may be far off, even in sign, since it is an insulator whose Cr has 2 of one spin's d orbitals, and none of the other's, over 80% full.", "Spin–orbit coupling is added to the collinear state by second variation. In r²SCAN the spin moments within atomic spheres are Cr 1.76, O2 −0.07 μB. This calculation leaves out the U, so its moments and gap differ from the ground state's. Without spin–orbit coupling, and on a rough k-mesh, the gap is about 0.3 eV.", "The easiest direction comes out as b. Spins along [0.40 0 1] cost 0.0176 meV per magnetic atom more, and along [−0.55 0 1], the hardest, 0.2344. The barrier between the first two is K = 0.043 MJ/m³, to within about 0.001 from the k-points and their smearing. K is less than semilocal functionals usually miss by in an insulator, so which direction is easier isn't settled.", "In meV per magnetic atom, the energy along [0.40 0 1] less that along b is made of +0.0246 from spin–orbit coupling in second variation and −0.0069 from the dipolar fields between the atoms (without a sample's shape). Half the change in each element's spin–orbit energy is Cr +0.0356, Sn −0.0025, O −0.0083. That splits what two elements cause together equally between them, and would add up to the first part if second order were exact.", "Orbital moments are means over a site's atoms, projected on orthogonalised (Löwdin) atomic orbitals, in second variation, and positive where parallel to the atom's spin.", "The anisotropy field 2|K|/M would be 0.305 T and the hardness 0.65, but no field, magnetic hardness or energy product is given as a value, since K's sign isn't settled.", "The dipolar part is summed over the spin density of the run without spin–orbit coupling. It leaves out each atom's field on itself, taking an atom to be all the points that lie nearest to it. With touching spheres as the atoms, it would be −0.0068 meV per magnetic atom, in place of −0.0069.", "In its projected form, r²SCAN sees the spin density only along the direction that is being tested, so a tilt of the spins away from that direction has no exchange field.", "The finest k-mesh has 1,728 points, with a smearing of 0.05 eV. The directions are compared by their free energies at that smearing. The PAW data and the cutoff, of 594 eV, are the defaults of the DFT code.", "The anisotropy is for 0 K, and includes the dipolar energy. We haven't tested the orbital moments against measurements. The anisotropy belongs to the distorted crystal, and can be quite different in space group Cmmm, with which the relaxation began.", "The remaining notes are on the crystal's structure and ground state.", "The crystal's relaxation began in space group Cmmm with 6 atoms in the primitive cell, and didn't keep that symmetry.", "Another structure of this formula, one from Alexandria in space group P2_1/c, lies 11 meV per atom below the crystal.", "In our tests on oxides of tetravalent or pentavalent Cr, so narrow a gap in r²SCAN with a U was typically a quarter of HSE06's. So it may be several times too narrow, though the only one that we could set against measurement was too wide."]}, "run_times": {"this_property": ["r²SCAN single point (6 atoms, 216 k-points, spin-polarised): 22 s on 4 vCPUs (Intel Xeon).", "NumPy and SciPy, dipolar sum over the spin density: 5 s on 4 vCPUs (Intel Xeon).", "r²SCAN single point with force-theorem magnetic anisotropy, continued from the converged state (6 atoms, 216 k-points, 1,728-point k-mesh for the non-self-consistent bands, spin-polarised): 2.6 min on 4 vCPUs (Intel Xeon).", "Together these used 12 vCPU-minutes."]}}